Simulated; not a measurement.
{"formula": "BiMn2O5", "space_group": "Pbam", "property": "the elastic constants, and the bulk, shear and Young's moduli, in a hybrid", "method": {"name": "small strains in a hybrid, starting from the crystal as relaxed in r²SCAN0", "program": "dft", "run_in": "r²SCAN0", "as_run": ["The DFT code strained the relaxed crystal in r²SCAN0. Its stresses aren't corrected for its coarse k-mesh, since r²SCAN may not hold this insulator's state."], "by_quantity": ["bulk modulus: r²SCAN0, Hill's mean"], "in_general": "The crystal is strained slightly along each independent direction, in the hybrid that relaxed it and its own magnetic order. Each cell's atoms are relaxed on a coarse k-mesh, and r²SCAN's change of stress on a fine one corrects for that, except in a magnetic or correlated insulator, or where a strain nearly closes r²SCAN's gap. The moduli are Hill's means at 0 K. The DFT code relaxes the crystal and each strained cell's atoms, and gives the stresses. Our own scripts combine them and fit the constants."}, "caution": "Some of these results are doubtful; see the notes after them.", "structure": {"cell": {"a": 7.555, "b": 8.483, "c": 5.714}, "sites": [["Bi", "4g", 0.1626, 0.336, 0], ["Mn", "4e", 0, 0, 0.2601], ["Mn", "4h", 0.0919, 0.6498, 0.5], ["O", "4f", 0, 0.5, 0.2861], ["O", "4g", 0.1522, 0.0552, 0], ["O", "4h", 0.1413, 0.0744, 0.5], ["O", "8i", 0.1138, 0.8024, 0.2544]], "relaxed_in": "r²SCAN0", "starting_structure": "a measured one from the Crystallography Open Database"}, "values": {"bulk_modulus_in_GPa": 152, "shear_modulus_in_GPa": 79, "Young's_modulus_in_GPa": 203}, "notes_on_the_results": {"notes": ["The DFT code strained the relaxed crystal in r²SCAN0. Its stresses aren't corrected for its coarse k-mesh, since r²SCAN may not hold this insulator's state.", "Elastic constants in GPa (atoms relaxed under strains of about 1%, x along a and y in the plane of a and b): C₁₁ = 168, C₁₂ = 111, C₁₃ = 87.3, C₂₂ = 327, C₂₃ = 129, C₃₃ = 310, C₄₄ = 86.7, C₅₅ = 84.7, C₆₆ = 76.5.", "A polycrystal, by Hill's mean: bulk modulus 152 GPa, shear modulus 79.5 GPa, Young's modulus 203 GPa, Poisson's ratio 0.28."]}, "run_times": {"this_calculation": ["r²SCAN0 relaxation in a fixed cell for the elastic constants, 7 runs (64 atoms, 6 k-points, spin-polarised): from 2.6 min (3 steps) to 8.3 min (6 steps) on 32 vCPUs, summing to 37 min."]}}